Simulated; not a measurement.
{"formula": "Li2YScTe4", "space_group": "P2/m", "property": "spin–orbit splittings at the band edges", "method": {"name": "r²SCAN with spin–orbit coupling", "program": "dft", "known_error": "In our tests on 11 semiconductors with no atom heavier than tellurium, r²SCAN's split-off energies were typically 5% under the measured ones (in Carrier and Wei, arXiv:cond-mat/0403409), while its gaps are usually too narrow, and its spin splittings have had only one test against measurement (Sakano et al., arXiv:1205.3005)."}, "notes": ["The bands, and so the gap, were made self-consistent with spin–orbit coupling, with no atom moved.", "The crystal has an inversion, which with time reversal keeps every level twofold, so no band's spins are split.", "The remaining notes are on the crystal's structure and ground state.", "Without spin–orbit coupling, a narrow gap in r²SCAN+rVV10 of a compound of Sb, Te, Hg or Tl can be too wide as well as too narrow.", "With spin–orbit coupling a gap in r²SCAN+rVV10 is usually too narrow, so it needn't be nearer the real one than the gap without."], "structure": {"cell": {"a": 7.344, "b": 4.235, "c": 7.388, "beta": 109.28}, "sites": [["Li", "1a", 0, 0, 0], ["Li", "1e", 0.5, 0.5, 0], ["Y", "1f", 0, 0.5, 0.5], ["Sc", "1g", 0.5, 0, 0.5], ["Te", "2m", 0.261, 0, 0.7526], ["Te", "2n", 0.2615, 0.5, 0.254]], "relaxed_in": "r²SCAN+rVV10", "starting_structure": "a calculated one from the Alexandria database"}, "values": {"r²SCAN_gap_without_the_coupling_eV": 1.02, "r²SCAN_gap_with_the_coupling_eV": 0.73, "valence_top_at": "Γ", "conduction_bottom_at": "Γ", "valence_split_off_energy_eV": 0.93, "valence_spin_splitting_meV": 0, "valence_spin_splitting_coefficient_α_eV_Å": 0, "conduction_spin_splitting_meV": 0, "conduction_spin_splitting_coefficient_α_eV_Å": 0}, "ground_state": {"method": "r²SCAN+rVV10", "program": "dft", "energy_above_hull_meV_per_atom": 16, "magnetic_order": "none"}, "notes_on_the_results": {"notes": ["Without the coupling, the valence edge at Γ has three levels within 86 meV. With it, the second pair of levels there lies 59 meV lower than the first, and the third 958 meV lower. That fits one threefold level which the crystal field has split, with a split-off energy of 926 meV, though the levels' orbitals weren't examined.", "Without the coupling, the conduction edge isn't a threefold level that lies clear of the other bands, so it gets no split-off energy."]}, "run_times": {"this_property": ["r²SCAN single point, 2 runs (8 atoms): 8 s (48 k-points) and 12 s (168 k-points) on 4 vCPUs (Intel Xeon).", "r²SCAN single point with band energies, 2 runs (8 atoms, 48 k-points): 17 s (bands at 21 k-points) and 30 s (bands at 111 k-points) on 4 vCPUs (Intel Xeon).", "r²SCAN+SOC single point with band energies (8 atoms, 48 k-points, with a search for the band edges over many further k-points): 10 s on 16 vCPUs (Intel Xeon).", "Together these used 7.1 vCPU-minutes."]}}